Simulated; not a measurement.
{"formula": "C22H28MnN4O6", "space_group": "P-1", "property": "magnetocrystalline anisotropy and orbital moments", "method": {"name": "r²SCAN with spin–orbit coupling, in the projected form, by second variation", "program": "dft", "known_error": "On insulators with first-row d³ or high-spin d⁵ ions in our tests, it missed the measured anisotropy by up to 0.35 meV per magnetic atom. On eight of those in the DFT code, second variation missed by up to 0.13 meV, which was half of that crystal's measured value, and gave the wrong sign for one with a tiny anisotropy. r²SCAN has no unique form for spins that can tilt. On 60 random magnets with small cells, in the DFT code but with older PAW data and coarser k-meshes, the spin–orbit part in its multicollinear form, which we trust less, differed from the projected form's by a median of 21%, and had the other sign for 6. In the projected form, second variation came within 10% of self-consistent runs for 56 of the 58 of those that had both."}, "notes": ["These values belong to the calculated collinear order, which may well not be the real one, and another order would have others.", "The anisotropy is for 0 K, and includes the dipolar energy.", "The remaining notes are on the crystal's structure and ground state.", "Without a U, the gap in r²SCAN+rVV10 of a compound with moments on an open d shell can be several times too narrow.", "r²SCAN+rVV10 can choose the wrong magnetic order, or give one to a crystal that really has none."], "caution": "Some of these results are doubtful; see the notes after them.", "structure": {"cell": {"a": 5.539, "b": 9.225, "c": 10.6, "alpha": 92.86, "beta": 93.92, "gamma": 101.02}, "sites": [["N", "2i", -0.0107, 0.2242, 0.0869], ["N", "2i", 0.1281, 0.4435, 0.1852], ["H", "2i", 0.0698, 0.387, 0.4257], ["H", "2i", 0.1386, 0.9358, 0.5234], ["H", "2i", 0.1854, 0.4579, 0.8562], ["H", "2i", 0.2009, 0.7613, 0.4799], ["H", "2i", 0.1832, 0.6522, 0.2707], ["H", "2i", 0.2393, 0.3341, 0.6347], ["H", "2i", 0.2323, 0.123, 0.8278], ["H", "2i", 0.3662, 0.7364, 0.9784], ["H", "2i", 0.3498, 0.277, 0.1837], ["H", "2i", 0.3762, 0.1677, 0.4174], ["H", "2i", 0.4075, 0.8609, 0.6914], ["H", "2i", 0.4651, 0.0607, 0.8823], ["H", "2i", 0.4397, 0.6147, 0.1958], ["H", "2i", 0.4788, 0.1244, 0.6564], ["Mn", "1a", 0, 0, 0], ["C", "2i", 0.1068, 0.5558, 0.8654], ["C", "2i", 0.191, 0.6924, 0.9261], ["C", "2i", 0.1819, 0.9216, 0.2664], ["C", "2i", 0.1784, 0.3091, 0.1543], ["C", "2i", 0.2587, 0.4371, 0.4582], ["C", "2i", 0.2849, 0.8785, 0.4962], ["C", "2i", 0.2942, 0.5678, 0.2551], ["C", "2i", 0.354, 0.4087, 0.5771], ["C", "2i", 0.3829, 0.9382, 0.3741], ["C", "2i", 0.403, 0.5286, 0.3801], ["C", "2i", 0.4866, 0.8992, 0.6043], ["O", "2i", 0.0345, 0.1378, 0.7144], ["O", "2i", 0.2461, 0.9699, 0.1604], ["O", "2i", 0.3276, 0.1062, 0.9077]], "relaxed_in": "r²SCAN+rVV10", "starting_structure": "a measured one from the Crystallography Open Database"}, "values": {"anisotropy_constant_MJ_per_m3": 0.0065, "anisotropy_energy_meV_per_magnetic_atom": 0.021, "easy_axis": "[1 −0.15 0.10]", "hard_axis": "[−0.60 −0.51 1]", "direction_is_clear_of_the_known_error": false, "spin_magnetisation_T": 0.11}, "ground_state": {"method": "r²SCAN+rVV10", "program": "dft", "energy_above_hull_meV_per_atom": 139, "magnetic_order": "ferromagnetic", "kind_of_order_is_decided_in_this_method": false}, "notes_on_the_results": {"notes": ["Spin–orbit coupling is added to the collinear state by second variation. In r²SCAN the spin moments within atomic spheres are Mn 4.24 μB. Without spin–orbit coupling, and on a rough k-mesh, the gap is about 2.2 eV.", "The easiest direction comes out as [1 −0.15 0.10]. Spins along [0.61 1 0.45] cost 0.0214 meV per magnetic atom more, and along [−0.60 −0.51 1], the hardest, 0.0309. The barrier between the first two is K = 0.0065 MJ/m³. K is less than semilocal functionals usually miss by in an insulator, so which direction is easier isn't settled.", "In meV per magnetic atom, the energy along [0.61 1 0.45] less that along [1 −0.15 0.10] is made of +0.0019 from spin–orbit coupling in second variation and +0.0195 from the dipolar fields between the atoms (without a sample's shape). Half the change in each element's spin–orbit energy is N −0.0007, H +0.0000, Mn +0.0042, C −0.0008, O −0.0010. That splits what two elements cause together equally between them, and would add up to the first part if second order were exact.", "Orbital moments projected on orthogonalised (Löwdin) atomic orbitals are all under 0.002 μB.", "The anisotropy field 2|K|/M would be 0.148 T and the hardness 0.82, but no field, magnetic hardness or energy product is given as a value, since K's sign isn't settled.", "The dipolar part is summed over the spin density of the run without spin–orbit coupling. It leaves out each atom's field on itself, taking an atom to be all the points that lie nearest to it. With touching spheres as the atoms, it would be +0.0187 meV per magnetic atom, in place of +0.0195.", "In its projected form, r²SCAN sees the spin density only along the direction that is being tested, so a tilt of the spins away from that direction has no exchange field.", "By the DFT code's own check, second variation's spin–orbit part may be off even in sign, through terms of higher order in the coupling or too coarse a k-mesh.", "The finest k-mesh has 160 points, with a smearing of 0.05 eV. The directions are compared by their free energies at that smearing. The PAW data and the cutoff, of 594 eV, are the defaults of the DFT code.", "The remaining notes are on the crystal's structure and ground state.", "The magnetic order is undecided, since the lowest states are too close to rank with confidence."]}, "run_times": {"this_property": ["r²SCAN single point (61 atoms, 20 k-points, spin-polarised): 21 s on 8 vCPUs (Intel Xeon).", "NumPy and SciPy, dipolar sum over the spin density: 49 s on 8 vCPUs (Intel Xeon).", "r²SCAN single point with force-theorem magnetic anisotropy, continued from the converged state, 2 runs (61 atoms, 20 k-points, spin-polarised): 65 s and 3.4 min (160-point k-mesh for the non-self-consistent bands) on 8 vCPUs (Intel Xeon).", "Together these used 45 vCPU-minutes."]}}